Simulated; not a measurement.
{"material": "amorphous Ge₂₂Te₇₈", "nominal_atomic_percent": {"Ge": 22.0, "Te": 78.0}, "how_its_cells_were_made": "A learned potential (a NEP) cooled 6 melts of about 100 atoms (starting temperature 1200 K) at 0.7 K/ps, under 0.3 GPa, and another, PET-MAD, annealed them. VASP, in r²SCAN+rVV10 without spin, then relaxed each glass's atoms and volume at 0 K. The melts were cooled under a load, which was chosen to bring six trial glasses near their measured densities. So fast a quench leaves more disorder than a real glass has, and the composition may really crystallise or unmix.", "cell": "Number 6 of 6. One cell's values scatter about the glass's.", "atoms_in_the_cell": {"Ge": 22, "Te": 78}, "structure": {"method": "A learned potential's quench, last relaxed in r²SCAN+rVV10 by our DFT code.", "cubic_cell_side_angstrom": 15.241, "positions_angstrom": {"Ge": [[14.15, 7.12, 3.67], [0.22, 12.84, 3.58], [10.71, 12.21, 3.83], [4.41, 11.66, 2.8], [11.39, 6.96, 6.37], [13.5, 3.42, 14.06], [14.64, 3.47, 9.14], [6.67, 3.97, 1.81], [8.15, 5.44, 13.7], [8.78, 2.0, 9.02], [15.09, 10.14, 1.64], [4.46, 7.69, 8.93], [9.69, 2.02, 14.0], [2.55, 2.3, 9.98], [14.44, 7.0, 15.2], [9.21, 13.66, 7.21], [10.99, 11.21, 10.24], [4.96, 9.72, 5.71], [14.43, 6.3, 11.64], [6.11, 0.44, 11.51], [7.02, 8.64, 13.7], [1.94, 14.75, 6.44]], "Te": [[8.54, 7.37, 0.19], [1.43, 7.07, 3.23], [7.75, 11.03, 12.99], [5.2, 5.14, 5.63], [12.78, 12.87, 11.24], [1.19, 10.4, 3.87], [0.75, 7.84, 10.19], [10.14, 9.8, 12.26], [9.46, 15.23, 1.88], [8.77, 12.25, 9.4], [0.68, 4.25, 2.2], [1.54, 1.05, 15.2], [3.24, 7.27, 11.26], [13.05, 4.78, 3.08], [14.38, 1.99, 0.99], [1.75, 14.95, 3.83], [0.47, 5.04, 13.56], [1.05, 9.17, 14.72], [13.75, 13.24, 5.51], [4.7, 9.15, 14.76], [14.52, 10.64, 13.09], [6.74, 3.41, 14.53], [8.43, 12.32, 5.07], [14.18, 12.62, 1.25], [11.29, 13.43, 13.51], [5.0, 9.11, 3.13], [10.4, 11.43, 1.33], [4.15, 12.46, 11.57], [11.09, 4.35, 6.13], [5.56, 13.99, 9.54], [0.47, 13.2, 13.7], [7.81, 0.8, 3.99], [7.35, 0.31, 7.49], [10.9, 0.73, 9.84], [3.97, 6.48, 14.91], [3.11, 3.26, 0.88], [11.78, 14.6, 3.69], [3.72, 3.75, 11.92], [6.97, 2.78, 10.71], [6.65, 12.9, 1.9], [13.83, 2.19, 6.98], [4.65, 12.39, 5.35], [0.48, 11.9, 9.52], [6.18, 9.61, 9.4], [13.99, 7.26, 6.26], [12.89, 7.83, 13.08], [7.21, 9.09, 6.93], [2.31, 12.26, 7.26], [10.41, 4.42, 12.87], [1.72, 4.56, 8.38], [2.93, 8.63, 7.01], [8.81, 4.54, 3.17], [15.23, 0.07, 8.05], [12.25, 10.76, 5.32], [1.74, 13.83, 11.1], [2.21, 3.25, 5.93], [12.48, 9.42, 9.06], [4.73, 5.73, 2.22], [12.88, 8.8, 2.11], [3.89, 1.27, 6.73], [5.56, 1.71, 2.66], [7.69, 14.51, 13.16], [10.62, 2.59, 1.32], [12.1, 0.87, 13.27], [8.77, 4.3, 7.67], [5.44, 5.3, 8.35], [11.28, 0.06, 7.18], [0.07, 2.03, 11.17], [3.82, 1.06, 12.68], [7.92, 10.38, 1.94], [5.36, 13.19, 14.55], [2.84, 12.39, 0.93], [12.86, 5.17, 9.88], [10.33, 8.39, 4.5], [7.53, 6.49, 4.82], [10.37, 7.65, 8.72], [6.99, 6.82, 11.8], [12.0, 5.18, 0.37]]}}, "density": {"method": "The volume that VASP's r²SCAN+rVV10 gave after the learned potential's quench.", "known_error": "It was about 4% under the measured density in 32 chalcogenide glasses and films.", "g_per_cm3": 5.42}, "thermal_conductivity": {"method": "Calculated by the harmonic theory of Allen and Feldman, in r²SCAN+rVV10 without spin, by our plane-wave PAW DFT code. That relaxed the cell's atoms again at its volume, to 0.003 eV/Å, and found its force constants by perturbation theory, at 300 eV and Γ. They were interpolated to 4×4×4 wavevectors, with the long-ranged forces of the Born charges. A mode's diffusivity sums its couplings to the others by the heat flux, and we gave that sum's delta function a Gaussian's standard deviation of 0.27 meV, which is four spacings of the lower half of the modes. The modes have Bose–Einstein statistics, and the structure is frozen at every temperature. Anharmonicity, the long free paths of sound waves, any electrons' heat and a film's interfaces are left out.", "known_error": "It usually reads low, and it failed its check on changes. For about 35 chalcogenide glasses and films at room temperature, it gave a median of about 0.75 of the measured value, and 0.6 to 1.15 for eight in ten. Most bulk selenides read about 0.7, as did Ge₂Sb₂Te₅, the best-measured film, while one laboratory's films and two Te-rich glasses mostly read high. It followed the changes among bulk Ge–Ga–Se glasses, but among like tellurides it did worse than assuming none. Other temperatures are unchecked, and many such glasses soften or crystallise below 600 K.", "at_300_k_w_per_m_k": 0.125, "along_x_y_and_z_at_300_k_w_per_m_k": [0.12, 0.141, 0.112], "by_temperature_w_per_m_k": {"100 K": 0.118, "150 K": 0.122, "200 K": 0.124, "250 K": 0.124, "300 K": 0.125, "400 K": 0.125, "500 K": 0.125, "600 K": 0.125}}, "dielectric_response": {"method": "Perturbation theory in r²SCAN+rVV10 by our DFT code, on one shifted k-point, with the ions' part from the harmonic modes at Γ. One soft mode can dominate that part in a cell.", "known_error": "These weren't checked against measurements, and defect levels in a quenched cell's gap can inflate them. In 99 chalcogenide cells the electronic constant was a median 6% above that of a method in VASP, and the static one 9%. In this cell, the program warned that the k-points may be too few for this response.", "electronic_dielectric_constant": 16.6, "static_dielectric_constant": 29.6, "mean_born_charges_e": {"Ge": 2.23, "Te": -0.63}}, "run_times": ["r²SCAN+rVV10 relaxation, perturbation theory with a field and Allen–Feldman sums in our DFT code (100 atoms): 3,411 s on 16 vCPUs (AMD EPYC)."]}